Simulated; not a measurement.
{"conductor": "NiSi (MnP type)", "space_group": "Pnma", "boundary": "(111) twin boundary", "disorientation_deg": 83, "guest": "Ni in place of Si", "series": ["The resistance that guests add to the (111) twin boundary of NiSi (MnP type)", "The resistance that Ni adds to conductors' grain boundaries"], "method": "Landauer transmission at zero bias between two semi-infinite perfect crystals, from plane-wave PAW DFT in our DFT code, in r²SCAN, PBEsol and LAK (the meta-GGA of Lebeda, Aschebrock and Kümmel), all on one structure. The junction's potential comes from a slab of 480 atoms, with about 15 Å or more of each crystal, k-points that span 38 Å or more, a Gaussian smearing of 0.1 eV and no search for lower electronic states. Each crystal's potential comes from a bulk run of its own. The plane waves fade out smoothly around 480 eV in r²SCAN, 360 eV in PBEsol and 570 eV in LAK. The conductance per area, G, is averaged over the electrons' energies at 300 K, with the atoms at rest, and is summed over 258 inequivalent k-points in r²SCAN, which the program refined. With G₁ and G₂ the perfect crystals' ballistic conductances, the specific resistance is 1/G − (1/G₁ + 1/G₂)/2, a formula that takes the arriving electrons' directions to be randomised. 1 fΩ m² is 10⁻¹⁵ Ω m². Those sizes and methods are of the cell with 0.88 guests per nm². The clean boundary has the same cutoffs, in its own repeat.", "structure_found_by": "The clean boundary is flat, ordered and at 0 K. 1,863 trials on interatomic potentials, ranked by the learned potential PET-MAD, proposed its forms, at the crystal's own composition. r²SCAN relaxed the best in a periodic bicrystal, whose boundaries are about 13 Å apart, and this is the lowest that ended soundly, or the simplest that ties with it. It was then set between two perfect crystals at r²SCAN's lattice, which were held at the offset of that bicrystal's grains, and r²SCAN relaxed the 20 Å between them again, in a slab with about 7 Å or more of each. At 0.88 guests per nm², a learned potential proposed the guest's sites, r²SCAN relaxed 5 of them, and the lowest sound one was taken. Every cell was relaxed as a bicrystal with guests at one of its two boundaries, whose grains could part and slide, and then between perfect crystals as the clean one was. The guests are an ordered array, and not a random one. The dilute guest had no moment over 0.1 μB, so no cell has spin.", "tests": "On 15 ordered grain boundaries in 11 conductors, 25 Å of each crystal in the slab changed the resistance by at most 0.5%. Relaxing a region about 10 Å thicker around each of those boundaries changed its resistance by at most 2%. As a second code, SIESTA with TBtrans repeated 200 of our smaller ordered boundaries in PBEsol, on the same structures and by the same formula. Of those, 95 had a guest, and 183 were drawn at random. It gave no result on 2 more. Our DFT code's whole resistance differed from SIESTA's by a median 1.3%, and by at most 20%. In seven null tests, in which the guest was the host's own atom in a shaken supercell, the resistance came within 1.5% of the clean boundary's, and our margin for a real change is twice that. Without the refined run, what the guests add in the main method moved by a median 0.2% of the clean boundary's resistance, and by at most 3%, in 51 cells of 19 cases. A null test at copper's coherent twin was then 3.6% off, so without that run the margin is 7% at a boundary that reflects under a tenth.", "lab_check": "We found no usable measurement of what a known amount of an impurity adds to a boundary's resistance. On elemental metals' clean boundaries this method missed its lab check, as in earlier studies, since real polycrystals resisted up to several times as much.", "the_dilute_site": {"about": "In r²SCAN, PBEsol and RPBE, on r²SCAN's structures, scaled to each method's lattice, at a fixed length and at 0 K. A negative energy favours the boundary over the guest's lowest such site in the bulk. In 20 tests, twice the area moved such an energy by about 0.04 eV on average (3 to 6% of the mean size), and by 0.2 eV at most. The lab check above isn't of these energies.", "sort": "in place of Si", "distance_from_the_boundary's_plane_A": 0.0, "segregation_energy_eV": {"r²SCAN": -0.94, "PBEsol": -1.1, "RPBE": -0.89}}, "by_coverage": [{"guests_per_nm2": 0.88, "guests'_spacing_along_their_rows_and_between_those_A": [10.1, 11.3], "doubts": ["Some of these results are doubtful; see the notes after them."], "results": {"r²SCAN": {"specific_resistance_fOhm_m2": 1.55, "conductance_per_fOhm_m2": 0.3139, "perfect_crystal's_ballistic_conductance_per_fOhm_m2": 0.612, "percent_of_channels_reflected": 48.7, "program's_estimate_of_the_k_sum's_error_in_the_conductance_percent": 0.7}, "PBEsol": {"specific_resistance_fOhm_m2": 1.5, "conductance_per_fOhm_m2": 0.3211, "perfect_crystal's_ballistic_conductance_per_fOhm_m2": 0.621, "percent_of_channels_reflected": 48.3, "program's_estimate_of_the_k_sum's_error_in_the_conductance_percent": 0.7}, "LAK": {"specific_resistance_fOhm_m2": 1.58, "conductance_per_fOhm_m2": 0.3097, "perfect_crystal's_ballistic_conductance_per_fOhm_m2": 0.607, "percent_of_channels_reflected": 49.0, "program's_estimate_of_the_k_sum's_error_in_the_conductance_percent": 0.7}}, "clean_boundary's_specific_resistance_fOhm_m2": {"r²SCAN": 1.55, "PBEsol": 1.47, "LAK": 1.63}, "added_resistance_fOhm_m2": {"r²SCAN": 0.0, "PBEsol": 0.03, "LAK": -0.04}, "added_as_percent_of_the_clean": {"r²SCAN": 0, "PBEsol": 2, "LAK": -3}, "agreement": "The change is within our margin of 3% in every method.", "in_r²SCAN": {"guest's_neighbours_within_1.25_times_its_shortest_bonds_A": {"Si": [2.22, 2.26, 2.26, 2.31, 2.31], "Ni": [2.43, 2.53, 2.56, 2.56, 2.71, 2.71]}, "widening_over_the_clean_boundary_A": -0.09, "grains'_slide_from_the_start_A": 0.0, "largest_change_in_a_distance_under_3.5_A_from_the_start_A": 0.05, "guest's_Bader_charge_e": "left out, as the program doubted its basins"}, "notes_on_the_results": {"doubts": ["In r²SCAN and PBEsol and LAK this cell or the clean one lacks the second, refined self-consistent run, so their difference is less sure."]}}], "the_boundary": {"about": "In r²SCAN, for the clean boundary in the periodic bicrystal. A bond joins unlike atoms within 2.94 Å. An atom is disturbed if its neighbours lie, as a root mean square, over a tenth of the shortest bond from their places in either grain.", "lattice_constants_A": [5.111, 3.345, 5.569], "energy_J_m2": 0.748, "excess_volume_A3_per_A2": 0.21, "repeat's_area_A2": 38.1, "the_boundary's_plane_is": "a mirror", "disturbed_atoms_per_nm2": 36.8, "net_bonds_missing_per_nm2": 10.5, "shortest_distances_A": {"bicrystal": {"Ni–Ni": 2.59, "Ni–Si": 2.23, "Si–Si": 2.27}, "bulk": {"Ni–Ni": 2.64, "Ni–Si": 2.26, "Si–Si": 2.65}}}, "structure_at_0.88_guests_per_nm2": {"guest's_place_among_the_atoms_between_counted_from_0": 99, "repeat_in_the_plane_A": [[10.3848, 6.2326, 0.0], [-7.9396, 6.2326, 0.0]], "lower_crystal": {"fills_the_heights_below_A": 2.6, "vectors_A": [[6.1081, 0.0, 0.0], [-1.8314, 6.2326, 0.0], [-1.8314, 1.2567, 2.5006]], "atoms_A": [["Ni", -2.569, 6.219, 2.467], ["Ni", -1.412, 9.944, 3.679], ["Ni", 0.726, 9.964, 5.234], ["Ni", -0.431, 6.239, 4.023], ["Si", -1.837, 9.447, 1.38], ["Si", -2.144, 7.766, 4.237], ["Si", -0.006, 6.736, 6.321], ["Si", 0.301, 8.417, 3.464]]}, "atoms_between_A": [["Ni", 2.554, 8.703, 2.728], ["Ni", -1.72, 2.475, 2.731], ["Ni", -3.548, 8.702, 2.73], ["Si", 0.301, 8.41, 3.469], ["Si", 6.409, 8.413, 3.465], ["Si", 2.132, 2.179, 3.463], ["Ni", -1.412, 9.936, 3.686], ["Ni", 4.695, 9.94, 3.675], ["Ni", 0.42, 3.708, 3.68], ["Si", 1.825, 5.475, 3.819], ["Si", 7.932, 5.475, 3.82], ["Si", -4.283, 5.474, 3.816], ["Si", 4.271, 4.465, 3.869], ["Si", 2.437, 10.698, 3.873], ["Si", -1.834, 4.47, 3.886], ["Ni", -0.429, 6.236, 4.033], ["Ni", 5.679, 6.234, 4.021], ["Ni", -6.539, 6.235, 4.022], ["Si", -2.144, 7.759, 4.243], ["Si", 3.961, 7.761, 4.225], ["Si", -0.314, 1.533, 4.235], ["Ni", -4.4, 7.47, 4.966], ["Ni", 1.701, 7.465, 4.978], ["Ni", 7.815, 7.476, 4.971], ["Ni", 0.729, 9.955, 5.243], ["Ni", -3.549, 3.729, 5.239], ["Ni", 2.562, 3.723, 5.229], ["Si", 4.571, 9.649, 5.951], ["Si", 0.304, 3.441, 5.967], ["Si", -1.524, 9.647, 5.975], ["Ni", 4.699, 4.955, 6.156], ["Ni", 2.867, 11.183, 6.162], ["Ni", -1.408, 4.965, 6.196], ["Si", -6.121, 6.731, 6.312], ["Si", 6.104, 6.72, 6.313], ["Si", 0.002, 6.723, 6.348], ["Si", 8.556, 5.727, 6.377], ["Si", -3.665, 5.726, 6.38], ["Si", 2.442, 5.714, 6.39], ["Ni", 3.849, 7.482, 6.503], ["Ni", -0.433, 1.265, 6.519], ["Ni", -2.259, 7.482, 6.536], ["Si", 3.968, 2.781, 6.737], ["Si", -2.139, 2.797, 6.749], ["Si", 2.124, 8.996, 6.756], ["Ni", 5.986, 8.713, 7.456], ["Ni", 1.713, 2.493, 7.461], ["Ni", -0.129, 8.696, 7.501], ["Ni", -5.392, 4.972, 7.692], ["Ni", 6.832, 4.977, 7.706], ["Ni", 0.727, 4.987, 7.745], ["Si", 4.572, 4.684, 8.44], ["Si", 2.742, 10.918, 8.44], ["Si", -1.505, 4.718, 8.519], ["Ni", 8.976, 6.226, 8.671], ["Ni", 2.861, 6.213, 8.677], ["Ni", -3.256, 6.214, 8.686], ["Si", 4.257, 7.952, 8.788], ["Si", -0.019, 1.767, 8.812], ["Si", -1.821, 7.907, 8.855], ["Si", -5.489, 6.976, 8.871], ["Si", 6.728, 6.97, 8.893], ["Si", 0.622, 6.931, 9.008], ["Ni", 3.851, 2.526, 9.02], ["Ni", -2.269, 2.524, 9.022], ["Ni", 2.0, 8.747, 9.052], ["Si", -3.972, 4.051, 9.175], ["Si", 0.317, 10.3, 9.188], ["Si", 2.128, 4.057, 9.234], ["Ni", 5.985, 3.698, 9.907], ["Ni", 4.144, 9.929, 9.909], ["Ni", -0.107, 3.715, 9.958], ["Ni", -7.227, 6.208, 10.197], ["Ni", 4.975, 6.211, 10.21], ["Ni", -1.069, 6.198, 10.399], ["Si", -3.339, 5.858, 11.009], ["Si", 8.88, 5.912, 11.022], ["Si", 2.712, 5.85, 11.027], ["Ni", -5.035, 7.392, 11.116], ["Ni", 7.139, 7.432, 11.15], ["Si", 0.744, 1.965, 11.27], ["Ni", 1.047, 7.426, 11.268], ["Si", -1.844, 3.012, 11.325], ["Si", 4.91, 8.195, 11.332], ["Si", -1.167, 8.246, 11.356], ["Si", 4.332, 2.982, 11.367], ["Si", 2.489, 9.239, 11.377], ["Ni", -4.039, 3.665, 11.382], ["Ni", 0.277, 9.946, 11.385], ["Ni", 2.193, 3.673, 11.408], ["Si", 6.473, 5.225, 11.529], ["Si", -5.747, 5.211, 11.53], ["Si", 0.201, 5.779, 12.66], ["Ni", 2.363, 11.174, 12.66], ["Ni", 4.197, 4.933, 12.66], ["Ni", 3.239, 7.446, 12.66], ["Ni", -2.03, 4.971, 12.66], ["Ni", -2.857, 7.454, 12.66], ["Ni", -0.992, 1.225, 12.66], ["Ni", -0.038, 3.573, 12.66], ["Si", -5.747, 5.211, 13.789], ["Si", 6.473, 5.225, 13.79], ["Ni", 2.193, 3.673, 13.911], ["Ni", 0.277, 9.946, 13.934], ["Ni", -4.039, 3.665, 13.937], ["Si", 2.489, 9.239, 13.942], ["Si", 4.332, 2.982, 13.952], ["Si", -1.167, 8.246, 13.963], ["Si", 4.91, 8.195, 13.987], ["Si", -1.844, 3.012, 13.994], ["Ni", 1.047, 7.426, 14.051], ["Si", 0.744, 1.965, 14.049], ["Ni", 7.139, 7.432, 14.169], ["Ni", -5.035, 7.392, 14.203], ["Si", 2.712, 5.85, 14.292], ["Si", 8.88, 5.912, 14.297], ["Si", -3.339, 5.858, 14.311], ["Ni", -1.069, 6.198, 14.92], ["Ni", 4.975, 6.211, 15.109], ["Ni", -7.227, 6.208, 15.122], ["Ni", -0.107, 3.715, 15.361], ["Ni", 4.144, 9.929, 15.41], ["Ni", 5.985, 3.698, 15.412], ["Si", 2.128, 4.057, 16.086], ["Si", 0.317, 10.3, 16.131], ["Si", -3.972, 4.051, 16.144], ["Ni", 2.0, 8.747, 16.267], ["Ni", -2.269, 2.524, 16.297], ["Ni", 3.851, 2.526, 16.299], ["Si", 0.622, 6.931, 16.311], ["Si", 6.728, 6.97, 16.427], ["Si", -5.489, 6.976, 16.448], ["Si", -1.821, 7.907, 16.464], ["Si", -0.019, 1.767, 16.507], ["Si", 4.257, 7.952, 16.531], ["Ni", -3.256, 6.214, 16.633], ["Ni", 2.861, 6.213, 16.642], ["Ni", 8.976, 6.226, 16.648], ["Si", -1.505, 4.718, 16.8], ["Si", 4.572, 4.684, 16.879], ["Si", 2.742, 10.918, 16.879], ["Ni", 0.727, 4.987, 17.574], ["Ni", 6.832, 4.977, 17.613], ["Ni", -5.392, 4.972, 17.628], ["Ni", -0.129, 8.696, 17.818], ["Ni", 1.713, 2.493, 17.858], ["Ni", 5.986, 8.713, 17.863], ["Si", 2.124, 8.996, 18.563], ["Si", -2.139, 2.797, 18.571], ["Si", 3.968, 2.781, 18.582], ["Ni", -2.259, 7.482, 18.783], ["Ni", -0.433, 1.265, 18.8], ["Ni", 3.849, 7.482, 18.816], ["Si", 2.442, 5.714, 18.929], ["Si", -3.665, 5.726, 18.939], ["Si", 8.556, 5.727, 18.942], ["Si", 0.002, 6.723, 18.971], ["Si", 6.104, 6.72, 19.006], ["Si", -6.121, 6.731, 19.007], ["Ni", -1.408, 4.965, 19.123], ["Ni", 2.867, 11.183, 19.157], ["Ni", 4.699, 4.955, 19.163], ["Si", -1.524, 9.647, 19.344], ["Si", 0.304, 3.441, 19.352], ["Si", 4.571, 9.649, 19.368], ["Ni", 0.729, 9.955, 20.076], ["Ni", 2.562, 3.723, 20.09], ["Ni", -3.549, 3.729, 20.08], ["Ni", -4.4, 7.47, 20.353], ["Ni", 7.815, 7.476, 20.348], ["Ni", 1.701, 7.465, 20.342], ["Si", -2.144, 7.759, 21.076], ["Si", -0.314, 1.533, 21.084], ["Si", 3.961, 7.761, 21.094], ["Ni", -0.429, 6.236, 21.287], ["Ni", -6.539, 6.235, 21.297], ["Ni", 5.679, 6.234, 21.298], ["Si", 4.271, 4.465, 21.45], ["Si", -1.834, 4.47, 21.433], ["Si", 2.437, 10.698, 21.446], ["Si", 1.825, 5.475, 21.5], ["Si", -4.283, 5.474, 21.503], ["Si", 7.932, 5.475, 21.499], ["Ni", -1.412, 9.936, 21.633], ["Ni", 0.42, 3.708, 21.639], ["Ni", 4.695, 9.94, 21.644], ["Si", 0.301, 8.41, 21.85], ["Si", 2.132, 2.179, 21.856], ["Si", 6.409, 8.413, 21.854], ["Ni", 2.554, 8.703, 22.591], ["Ni", -3.548, 8.702, 22.589], ["Ni", -1.72, 2.475, 22.588]], "upper_crystal": {"fills_the_heights_above_A": 22.719, "vectors_A": [[-6.1081, 0.0, 0.0], [1.8314, -6.2326, 0.0], [1.8314, -1.2567, 2.5006]], "atoms_A": [["Ni", 0.726, 9.964, 20.085], ["Ni", -0.431, 6.239, 21.297], ["Ni", -2.569, 6.218, 22.852], ["Ni", -1.412, 9.944, 21.64], ["Si", -0.006, 6.736, 18.998], ["Si", 0.301, 8.416, 21.855], ["Si", -1.837, 9.446, 23.939], ["Si", -2.144, 7.766, 21.082]]}}, "run_times": ["r²SCAN relaxation between two leads, in our DFT code (110 atoms): 18 s on one H200.", "r²SCAN relaxation of a bicrystal and its third vector, in our DFT code, 2 runs (240 atoms): 70 to 218 s each on 32 vCPUs (AMD EPYC).", "r²SCAN relaxation between two leads, in our DFT code (330 atoms): 1,307 s on 32 vCPUs (AMD EPYC 9755).", "r²SCAN transmission in our DFT code (480 atoms): 683 s on one H100.", "PBEsol transmission in our DFT code (480 atoms): 626 s on one H100.", "LAK transmission in our DFT code (480 atoms): 1,075 s on one H100.", "r²SCAN transmission in our DFT code (160 atoms): 1,984 s on 32 vCPUs (AMD EPYC 9755).", "PBEsol transmission in our DFT code (160 atoms): 1,133 s on 32 vCPUs (Intel Xeon).", "LAK transmission in our DFT code (160 atoms): 3,006 s on 32 vCPUs (AMD EPYC 9755)."]}